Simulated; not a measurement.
{"formula": "MgCrB4", "space_group": "Pbam", "property": "band gap and magnetic moments under pressure", "method": {"name": "r²SCAN, from cells of slightly less and more volume with the shape and atoms relaxed, at 0 K", "program": "dft", "known_error": "In our tests of r²SCAN on nine mostly stiff crystals without moments, the gap's dE/d ln V was on average 1.0 eV from the measured one and its dE/dP 7 meV per GPa, though a soft crystal's error per GPa can be many times that, and those tests say nothing of a magnet's slopes."}, "notes": ["The remaining notes are on the crystal's structure and ground state.", "r²SCAN can choose the wrong magnetic order, or give one to a crystal that really has none."], "caution": "Some of these results are doubtful; see the notes after them.", "structure": {"cell": {"a": 5.839, "b": 11.219, "c": 3.306}, "sites": [["Mg", "4g", 0.1232, 0.1517, 0], ["Cr", "4g", 0.1302, 0.4166, 0], ["B", "4h", 0.0135, 0.6963, 0.5], ["B", "4h", 0.117, 0.5509, 0.5], ["B", "4h", 0.1333, 0.969, 0.5], ["B", "4h", 0.2053, 0.8156, 0.5]], "relaxed_in": "r²SCAN", "starting_structure": "a calculated one from the Open Quantum Materials Database"}, "values": {"gap_slope_with_pressure_meV_per_GPa": null, "gap_slope_with_log_volume_eV": null, "least_direct_gap_slope_with_log_volume_eV": 1.41, "log_moment_slope_with_log_volume": 1.94, "hydrostatic_bulk_modulus_GPa": 175}, "ground_state": {"method": "r²SCAN", "program": "dft", "energy_above_hull_meV_per_atom": 0, "band_gap_eV": 0.09, "magnetic_order": "antiferromagnetic"}, "notes_on_the_results": {"notes": ["With 1% less and more volume (steps of 0.01 in ln V), and the shape and atoms relaxed, in the same magnetic order, the pressure changes by +1.78 and −1.72 GPa, which is a bulk modulus of 175 GPa. Each 1% of volume changes a by 0.27%, b by 0.28% and c by 0.45%.", "The r²SCAN gap changes by −19 meV when squeezed and by +2 meV when stretched. Those make no single slope, as the bottom of the conduction bands moves to another k-point when squeezed. The squeezed side alone gives a dE/d ln V of 1.91 eV and the stretched side 0.22, and neither counts as a result.", "The least direct gap changes by −14 meV when squeezed and by +15 meV when stretched, so its dE/d ln V is 1.41 eV and its dE/dP is −8.1 meV per GPa.", "The integral of the spin density's size, which is 0.41 μB per atom, changes by −1.97% when squeezed and by +1.91% when stretched, so d ln m/d ln V is 1.94.", "The remaining notes are on the crystal's structure and ground state.", "Calculated moments can open a gap as narrow as this crystal's in one that is really a metal, as r²SCAN's do in TaSe₂, though a real gap may also be wider."]}, "run_times": {"this_property": ["r²SCAN relaxation in a fixed cell, 6 runs (48 atoms, 216 k-points, spin-polarised): from 42 s (1 step) to 1.7 min (4 steps) on 16 vCPUs, summing to 6.6 min.", "r²SCAN single point with band energies, 3 runs (48 atoms, 216 k-points, spin-polarised): from 50 s (bands at 90 k-points) to 65 s (bands at 89 k-points) on 16 vCPUs (AMD EPYC), summing to 3.0 min.", "Together these used 2.5 vCPU-hours."]}}